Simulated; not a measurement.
{"series": "X–H → bare X + H on a nearby anion (X is the site's own atom), at the dangling bond that H111 leaves in a stack of SiO₂ on Si(001) (model 3), and in stacks of the same bonding, by the channel's share of Ge", "what_changes": "the channel's share of Ge", "about": "These values are gathered from the members' own records, and the series may have further members that aren't given here. A pair of members is compared in the methods that have both. The methods disagree on it if two put it in opposite orders, each by more than any stated margin, and it's otherwise too close to tell if one is within that margin. Signs are counted likewise. A percentage is null where the mean size is within the margin. Agreement between methods doesn't show that they're right.", "quantities": [{"quantity": "the barrier from the start, in eV", "methods_and_checks": [{"for": ["25%: a dangling bond on Si, backed by two Si and one O, with Si₀.₇₅Ge₀.₂₅"], "about": "Plane-wave PAW DFT, with waves that fade out about a cutoff of 510 eV and end at 561, the one k-point (¼, ¼, ¼) and 0.01 eV of Gaussian smearing. A learned potential proposed each route, and r²SCAN and HSE06 each relaxed its ends and its elastic band, unless a member's note says otherwise. The other hybrids are single points on HSE06's path, and the other functionals on r²SCAN's. Each member has its own lowest route, so the partner atoms can differ, as well as what the series changes. A route has a start and an end. Each is this route's own local minimum, with the reactants or the products side by side, and their lowest form can lie well under it. Against 10 measured activation energies of H₂'s reaction with dangling bonds and of the H's loss, with zero-point terms, HSE06 was 0.35 eV off on average (16% of their size). That missed our marks, but beat predicting no change between like cases. The others' mean misses were: HISS 0.36 eV (17%), r²SCAN 0.39 eV (18%). At the Si and Ge of a channel, its barriers counted from H₂ in the gas were on average 0.33 eV too low (21%), and its energies to free an H atom 0.48 eV too high (18%). Some of the measured barriers count from H₂ dissolved in the oxide, which could move that first error by 0.1 eV (6%) either way. Those are all in Si, SiGe, SiC or SiO₂, and no other material's, passivant's or step's energy was checked. On SiO₂ on strained Si₀.₇₅Ge₀.₂₅(001): The disorder of so small a cell leaves a built-in field of about 0.5 V/nm in the film, in HSE06, which shifts its levels with depth. The alloy's order has two planes of pure Si and two of half Ge in turn, which a trend with depth will follow. The three planes beside interface 2 have no Ge."}, {"for": ["50%: a dangling bond on Si, backed by one Ge, one O and one Si, with Si₀.₅Ge₀.₅"], "about": "Plane-wave PAW DFT, with waves that fade out about a cutoff of 510 eV and end at 561, the one k-point (¼, ¼, ¼) and 0.01 eV of Gaussian smearing. A learned potential proposed each route, and r²SCAN and HSE06 each relaxed its ends and its elastic band, unless a member's note says otherwise. The other hybrids are single points on HSE06's path, and the other functionals on r²SCAN's. Each member has its own lowest route, so the partner atoms can differ, as well as what the series changes. A route has a start and an end. Each is this route's own local minimum, with the reactants or the products side by side, and their lowest form can lie well under it. Against 10 measured activation energies of H₂'s reaction with dangling bonds and of the H's loss, with zero-point terms, HSE06 was 0.35 eV off on average (16% of their size). That missed our marks, but beat predicting no change between like cases. The others' mean misses were: HISS 0.36 eV (17%), r²SCAN 0.39 eV (18%). At the Si and Ge of a channel, its barriers counted from H₂ in the gas were on average 0.33 eV too low (21%), and its energies to free an H atom 0.48 eV too high (18%). Some of the measured barriers count from H₂ dissolved in the oxide, which could move that first error by 0.1 eV (6%) either way. Those are all in Si, SiGe, SiC or SiO₂, and no other material's, passivant's or step's energy was checked. On SiO₂ on strained Si₀.₅Ge₀.₅(001): The disorder of so small a cell leaves a built-in field of about 0.5 V/nm in the film, in HSE06, which shifts its levels with depth."}], "members": [{"member": "25%: a dangling bond on Si, backed by two Si and one O, with Si₀.₇₅Ge₀.₂₅", "HSE06": 3.23, "HISS": 3.5, "r²SCAN": 3.21, "RPBE": 2.98}, {"member": "50%: a dangling bond on Si, backed by one Ge, one O and one Si, with Si₀.₅Ge₀.₅", "HSE06": 3.21, "HISS": 3.48, "r²SCAN": 3.19, "RPBE": 2.97}], "agreement": {"margin": 0.05, "all methods": {"on_each_member's_sign": {"agree": 2, "disagree": 0}, "on_each_pair's_order": {"agree": 0, "disagree": 0, "too_close_to_tell": 1}}, "HISS against HSE06": {"on_each_member's_sign": {"agree": 2, "disagree": 0}, "on_each_pair's_order": {"agree": 0, "disagree": 0, "too_close_to_tell": 1}, "mean_difference": 0.27, "mean_absolute_difference_as_percent_of_the_mean_size": 8.4, "mean_absolute_difference_in_changes_between_members_as_percent_of_their_mean_size": null}, "r²SCAN against HSE06": {"on_each_member's_sign": {"agree": 2, "disagree": 0}, "on_each_pair's_order": {"agree": 0, "disagree": 0, "too_close_to_tell": 1}, "mean_difference": -0.02, "mean_absolute_difference_as_percent_of_the_mean_size": 0.6, "mean_absolute_difference_in_changes_between_members_as_percent_of_their_mean_size": null}, "RPBE against HSE06": {"on_each_member's_sign": {"agree": 2, "disagree": 0}, "on_each_pair's_order": {"agree": 0, "disagree": 0, "too_close_to_tell": 1}, "mean_difference": -0.245, "mean_absolute_difference_as_percent_of_the_mean_size": 7.6, "mean_absolute_difference_in_changes_between_members_as_percent_of_their_mean_size": null}}}, {"quantity": "the reverse barrier, in eV", "methods_and_checks": [{"for": ["25%: a dangling bond on Si, backed by two Si and one O, with Si₀.₇₅Ge₀.₂₅"], "about": "Plane-wave PAW DFT, with waves that fade out about a cutoff of 510 eV and end at 561, the one k-point (¼, ¼, ¼) and 0.01 eV of Gaussian smearing. A learned potential proposed each route, and r²SCAN and HSE06 each relaxed its ends and its elastic band, unless a member's note says otherwise. The other hybrids are single points on HSE06's path, and the other functionals on r²SCAN's. Each member has its own lowest route, so the partner atoms can differ, as well as what the series changes. A route has a start and an end. Each is this route's own local minimum, with the reactants or the products side by side, and their lowest form can lie well under it. Against 10 measured activation energies of H₂'s reaction with dangling bonds and of the H's loss, with zero-point terms, HSE06 was 0.35 eV off on average (16% of their size). That missed our marks, but beat predicting no change between like cases. The others' mean misses were: HISS 0.36 eV (17%), r²SCAN 0.39 eV (18%). At the Si and Ge of a channel, its barriers counted from H₂ in the gas were on average 0.33 eV too low (21%), and its energies to free an H atom 0.48 eV too high (18%). Some of the measured barriers count from H₂ dissolved in the oxide, which could move that first error by 0.1 eV (6%) either way. Those are all in Si, SiGe, SiC or SiO₂, and no other material's, passivant's or step's energy was checked. On SiO₂ on strained Si₀.₇₅Ge₀.₂₅(001): The disorder of so small a cell leaves a built-in field of about 0.5 V/nm in the film, in HSE06, which shifts its levels with depth. The alloy's order has two planes of pure Si and two of half Ge in turn, which a trend with depth will follow. The three planes beside interface 2 have no Ge."}, {"for": ["50%: a dangling bond on Si, backed by one Ge, one O and one Si, with Si₀.₅Ge₀.₅"], "about": "Plane-wave PAW DFT, with waves that fade out about a cutoff of 510 eV and end at 561, the one k-point (¼, ¼, ¼) and 0.01 eV of Gaussian smearing. A learned potential proposed each route, and r²SCAN and HSE06 each relaxed its ends and its elastic band, unless a member's note says otherwise. The other hybrids are single points on HSE06's path, and the other functionals on r²SCAN's. Each member has its own lowest route, so the partner atoms can differ, as well as what the series changes. A route has a start and an end. Each is this route's own local minimum, with the reactants or the products side by side, and their lowest form can lie well under it. Against 10 measured activation energies of H₂'s reaction with dangling bonds and of the H's loss, with zero-point terms, HSE06 was 0.35 eV off on average (16% of their size). That missed our marks, but beat predicting no change between like cases. The others' mean misses were: HISS 0.36 eV (17%), r²SCAN 0.39 eV (18%). At the Si and Ge of a channel, its barriers counted from H₂ in the gas were on average 0.33 eV too low (21%), and its energies to free an H atom 0.48 eV too high (18%). Some of the measured barriers count from H₂ dissolved in the oxide, which could move that first error by 0.1 eV (6%) either way. Those are all in Si, SiGe, SiC or SiO₂, and no other material's, passivant's or step's energy was checked. On SiO₂ on strained Si₀.₅Ge₀.₅(001): The disorder of so small a cell leaves a built-in field of about 0.5 V/nm in the film, in HSE06, which shifts its levels with depth."}], "members": [{"member": "25%: a dangling bond on Si, backed by two Si and one O, with Si₀.₇₅Ge₀.₂₅", "HSE06": 0.7, "HISS": 0.75, "r²SCAN": 0.58, "RPBE": 0.59}, {"member": "50%: a dangling bond on Si, backed by one Ge, one O and one Si, with Si₀.₅Ge₀.₅", "HSE06": 0.66, "HISS": 0.72, "r²SCAN": 0.55, "RPBE": 0.55}], "agreement": {"margin": 0.05, "all methods": {"on_each_member's_sign": {"agree": 2, "disagree": 0}, "on_each_pair's_order": {"agree": 0, "disagree": 0, "too_close_to_tell": 1}}, "HISS against HSE06": {"on_each_member's_sign": {"agree": 2, "disagree": 0}, "on_each_pair's_order": {"agree": 0, "disagree": 0, "too_close_to_tell": 1}, "mean_difference": 0.055, "mean_absolute_difference_as_percent_of_the_mean_size": 8.1, "mean_absolute_difference_in_changes_between_members_as_percent_of_their_mean_size": null}, "r²SCAN against HSE06": {"on_each_member's_sign": {"agree": 2, "disagree": 0}, "on_each_pair's_order": {"agree": 0, "disagree": 0, "too_close_to_tell": 1}, "mean_difference": -0.115, "mean_absolute_difference_as_percent_of_the_mean_size": 16.9, "mean_absolute_difference_in_changes_between_members_as_percent_of_their_mean_size": null}, "RPBE against HSE06": {"on_each_member's_sign": {"agree": 2, "disagree": 0}, "on_each_pair's_order": {"agree": 0, "disagree": 0, "too_close_to_tell": 1}, "mean_difference": -0.11, "mean_absolute_difference_as_percent_of_the_mean_size": 16.2, "mean_absolute_difference_in_changes_between_members_as_percent_of_their_mean_size": null}}}, {"quantity": "the reaction energy, in eV", "methods_and_checks": [{"for": ["25%: a dangling bond on Si, backed by two Si and one O, with Si₀.₇₅Ge₀.₂₅"], "about": "Plane-wave PAW DFT, with waves that fade out about a cutoff of 510 eV and end at 561, the one k-point (¼, ¼, ¼) and 0.01 eV of Gaussian smearing. A learned potential proposed each route, and r²SCAN and HSE06 each relaxed its ends and its elastic band, unless a member's note says otherwise. The other hybrids are single points on HSE06's path, and the other functionals on r²SCAN's. Each member has its own lowest route, so the partner atoms can differ, as well as what the series changes. A route has a start and an end. Each is this route's own local minimum, with the reactants or the products side by side, and their lowest form can lie well under it. Against 10 measured activation energies of H₂'s reaction with dangling bonds and of the H's loss, with zero-point terms, HSE06 was 0.35 eV off on average (16% of their size). That missed our marks, but beat predicting no change between like cases. The others' mean misses were: HISS 0.36 eV (17%), r²SCAN 0.39 eV (18%). At the Si and Ge of a channel, its barriers counted from H₂ in the gas were on average 0.33 eV too low (21%), and its energies to free an H atom 0.48 eV too high (18%). Some of the measured barriers count from H₂ dissolved in the oxide, which could move that first error by 0.1 eV (6%) either way. Those are all in Si, SiGe, SiC or SiO₂, and no other material's, passivant's or step's energy was checked. On SiO₂ on strained Si₀.₇₅Ge₀.₂₅(001): The disorder of so small a cell leaves a built-in field of about 0.5 V/nm in the film, in HSE06, which shifts its levels with depth. The alloy's order has two planes of pure Si and two of half Ge in turn, which a trend with depth will follow. The three planes beside interface 2 have no Ge."}, {"for": ["50%: a dangling bond on Si, backed by one Ge, one O and one Si, with Si₀.₅Ge₀.₅"], "about": "Plane-wave PAW DFT, with waves that fade out about a cutoff of 510 eV and end at 561, the one k-point (¼, ¼, ¼) and 0.01 eV of Gaussian smearing. A learned potential proposed each route, and r²SCAN and HSE06 each relaxed its ends and its elastic band, unless a member's note says otherwise. The other hybrids are single points on HSE06's path, and the other functionals on r²SCAN's. Each member has its own lowest route, so the partner atoms can differ, as well as what the series changes. A route has a start and an end. Each is this route's own local minimum, with the reactants or the products side by side, and their lowest form can lie well under it. Against 10 measured activation energies of H₂'s reaction with dangling bonds and of the H's loss, with zero-point terms, HSE06 was 0.35 eV off on average (16% of their size). That missed our marks, but beat predicting no change between like cases. The others' mean misses were: HISS 0.36 eV (17%), r²SCAN 0.39 eV (18%). At the Si and Ge of a channel, its barriers counted from H₂ in the gas were on average 0.33 eV too low (21%), and its energies to free an H atom 0.48 eV too high (18%). Some of the measured barriers count from H₂ dissolved in the oxide, which could move that first error by 0.1 eV (6%) either way. Those are all in Si, SiGe, SiC or SiO₂, and no other material's, passivant's or step's energy was checked. On SiO₂ on strained Si₀.₅Ge₀.₅(001): The disorder of so small a cell leaves a built-in field of about 0.5 V/nm in the film, in HSE06, which shifts its levels with depth."}], "members": [{"member": "25%: a dangling bond on Si, backed by two Si and one O, with Si₀.₇₅Ge₀.₂₅", "HSE06": 2.53, "HISS": 2.74, "r²SCAN": 2.63, "RPBE": 2.39}, {"member": "50%: a dangling bond on Si, backed by one Ge, one O and one Si, with Si₀.₅Ge₀.₅", "HSE06": 2.55, "HISS": 2.76, "r²SCAN": 2.64, "RPBE": 2.41}], "agreement": {"margin": 0.05, "all methods": {"on_each_member's_sign": {"agree": 2, "disagree": 0}, "on_each_pair's_order": {"agree": 0, "disagree": 0, "too_close_to_tell": 1}}, "HISS against HSE06": {"on_each_member's_sign": {"agree": 2, "disagree": 0}, "on_each_pair's_order": {"agree": 0, "disagree": 0, "too_close_to_tell": 1}, "mean_difference": 0.21, "mean_absolute_difference_as_percent_of_the_mean_size": 8.3, "mean_absolute_difference_in_changes_between_members_as_percent_of_their_mean_size": null}, "r²SCAN against HSE06": {"on_each_member's_sign": {"agree": 2, "disagree": 0}, "on_each_pair's_order": {"agree": 0, "disagree": 0, "too_close_to_tell": 1}, "mean_difference": 0.095, "mean_absolute_difference_as_percent_of_the_mean_size": 3.7, "mean_absolute_difference_in_changes_between_members_as_percent_of_their_mean_size": null}, "RPBE against HSE06": {"on_each_member's_sign": {"agree": 2, "disagree": 0}, "on_each_pair's_order": {"agree": 0, "disagree": 0, "too_close_to_tell": 1}, "mean_difference": -0.14, "mean_absolute_difference_as_percent_of_the_mean_size": 5.5, "mean_absolute_difference_in_changes_between_members_as_percent_of_their_mean_size": null}}}, {"quantity": "the top's height over the separated reactants, with the site neutral, any molecule in the gas and any carrier at the band edge of the material that each member names, in eV", "methods_and_checks": [{"for": ["25%: a dangling bond on Si, backed by two Si and one O, with Si₀.₇₅Ge₀.₂₅"], "about": "Plane-wave PAW DFT, with waves that fade out about a cutoff of 510 eV and end at 561, the one k-point (¼, ¼, ¼) and 0.01 eV of Gaussian smearing. A learned potential proposed each route, and r²SCAN and HSE06 each relaxed its ends and its elastic band, unless a member's note says otherwise. The other hybrids are single points on HSE06's path, and the other functionals on r²SCAN's. Each member has its own lowest route, so the partner atoms can differ, as well as what the series changes. A route has a start and an end. Each is this route's own local minimum, with the reactants or the products side by side, and their lowest form can lie well under it. Against 10 measured activation energies of H₂'s reaction with dangling bonds and of the H's loss, with zero-point terms, HSE06 was 0.35 eV off on average (16% of their size). That missed our marks, but beat predicting no change between like cases. The others' mean misses were: HISS 0.36 eV (17%), r²SCAN 0.39 eV (18%). At the Si and Ge of a channel, its barriers counted from H₂ in the gas were on average 0.33 eV too low (21%), and its energies to free an H atom 0.48 eV too high (18%). Some of the measured barriers count from H₂ dissolved in the oxide, which could move that first error by 0.1 eV (6%) either way. Those are all in Si, SiGe, SiC or SiO₂, and no other material's, passivant's or step's energy was checked. On SiO₂ on strained Si₀.₇₅Ge₀.₂₅(001): The disorder of so small a cell leaves a built-in field of about 0.5 V/nm in the film, in HSE06, which shifts its levels with depth. The alloy's order has two planes of pure Si and two of half Ge in turn, which a trend with depth will follow. The three planes beside interface 2 have no Ge."}, {"for": ["50%: a dangling bond on Si, backed by one Ge, one O and one Si, with Si₀.₅Ge₀.₅"], "about": "Plane-wave PAW DFT, with waves that fade out about a cutoff of 510 eV and end at 561, the one k-point (¼, ¼, ¼) and 0.01 eV of Gaussian smearing. A learned potential proposed each route, and r²SCAN and HSE06 each relaxed its ends and its elastic band, unless a member's note says otherwise. The other hybrids are single points on HSE06's path, and the other functionals on r²SCAN's. Each member has its own lowest route, so the partner atoms can differ, as well as what the series changes. A route has a start and an end. Each is this route's own local minimum, with the reactants or the products side by side, and their lowest form can lie well under it. Against 10 measured activation energies of H₂'s reaction with dangling bonds and of the H's loss, with zero-point terms, HSE06 was 0.35 eV off on average (16% of their size). That missed our marks, but beat predicting no change between like cases. The others' mean misses were: HISS 0.36 eV (17%), r²SCAN 0.39 eV (18%). At the Si and Ge of a channel, its barriers counted from H₂ in the gas were on average 0.33 eV too low (21%), and its energies to free an H atom 0.48 eV too high (18%). Some of the measured barriers count from H₂ dissolved in the oxide, which could move that first error by 0.1 eV (6%) either way. Those are all in Si, SiGe, SiC or SiO₂, and no other material's, passivant's or step's energy was checked. On SiO₂ on strained Si₀.₅Ge₀.₅(001): The disorder of so small a cell leaves a built-in field of about 0.5 V/nm in the film, in HSE06, which shifts its levels with depth."}], "members": [{"member": "25%: a dangling bond on Si, backed by two Si and one O, with Si₀.₇₅Ge₀.₂₅", "HSE06": 3.23, "HISS": 3.5, "r²SCAN": 3.21, "RPBE": 2.98}, {"member": "50%: a dangling bond on Si, backed by one Ge, one O and one Si, with Si₀.₅Ge₀.₅", "HSE06": 3.21, "HISS": 3.48, "r²SCAN": 3.19, "RPBE": 2.96}], "agreement": {"margin": 0.05, "all methods": {"on_each_member's_sign": {"agree": 2, "disagree": 0}, "on_each_pair's_order": {"agree": 0, "disagree": 0, "too_close_to_tell": 1}}, "HISS against HSE06": {"on_each_member's_sign": {"agree": 2, "disagree": 0}, "on_each_pair's_order": {"agree": 0, "disagree": 0, "too_close_to_tell": 1}, "mean_difference": 0.27, "mean_absolute_difference_as_percent_of_the_mean_size": 8.4, "mean_absolute_difference_in_changes_between_members_as_percent_of_their_mean_size": null}, "r²SCAN against HSE06": {"on_each_member's_sign": {"agree": 2, "disagree": 0}, "on_each_pair's_order": {"agree": 0, "disagree": 0, "too_close_to_tell": 1}, "mean_difference": -0.02, "mean_absolute_difference_as_percent_of_the_mean_size": 0.6, "mean_absolute_difference_in_changes_between_members_as_percent_of_their_mean_size": null}, "RPBE against HSE06": {"on_each_member's_sign": {"agree": 2, "disagree": 0}, "on_each_pair's_order": {"agree": 0, "disagree": 0, "too_close_to_tell": 1}, "mean_difference": -0.25, "mean_absolute_difference_as_percent_of_the_mean_size": 7.8, "mean_absolute_difference_in_changes_between_members_as_percent_of_their_mean_size": null}}}]}